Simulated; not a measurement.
{"subject": "Segregation of Zr to the coincidence interface of Cu(111) with Ru(0001)", "series": ["Guests at the coincidence interface of Cu(111) with Ru(0001), in which the guest changes", "Zr at the interfaces of Cu (fcc), in which the other material or the faces that meet changes"], "method": "Plane-wave PAW r²SCAN, at a cutoff of 450 eV, with no spin–orbit coupling, zero-point energy or entropy. The periodic cell has 139 sites and one guest for every 0.72 nm² of the interface, 9.1 Å from its images. Its size is fixed, and its second interface, whose atoms are held, is 14.7 Å away across the Cu. The learned potential PET-MAD proposed forms at the interface from 25 starts. r²SCAN relaxed 7 of those forms, mostly the likeliest to be lowest. The perfect crystal, in a cell of 108 sites, was searched likewise. The starts had the guest both on sites and in holes, and an atom that it replaces goes to the perfect crystal. A guest beside a vacancy wasn't tried, and a large one may lie lower there. Nor was it tried on the sites of the Ru or inside that, where it may lie lower. Relaxations ran to 0.015 eV/Å, looser than the program's default, on 6 k-points with a Gaussian smearing of 0.25 eV. Each energy is a single point on 35 k-points, at a smearing of 0.15 eV, with a search for lower electronic states, extrapolated to no smearing. In those the program solves a few k-points and interpolates to the rest, which isn't its default, and the search's trials take a coarser mesh. The other cells' meshes are about as dense. The other methods are such single points on r²SCAN's lowest structures, scaled to their own volume of Cu: PBEsol (360 eV, lengths × 0.9964) and RPBE (360 eV, lengths × 1.0269). Neighbours are an element's atoms up to 1.25 times as far as its nearest. A segregation energy is a form's energy less that of the guest's lowest form in the perfect crystal, so a negative one means that the interface binds it. Whether the guest would dissolve or precipitate isn't tested.", "known_errors": "In our tests on 6 cases at interfaces, twice the area moved the lowest segregation energy by 0.04 eV on average (8% of the mean size, and at most 0.11 eV), and the change in the work of separation by 0.07 eV on average (8% of the mean size, and at most 0.18 eV). Harder searches on other potentials found a form over 0.05 eV lower, in the bulk or at the interface, in none of 20 random cases, and on the faces in 4 of 20. None of those tests had a compound wire or SiO2. ", "lab_check": "Too few measurements could be compared to pass or fail our segregation energies at interfaces. Against the only one, a loosely measured enthalpy at Al's interface with Al₂O₃, r²SCAN bound the guest too weakly, by 57% of the measured size.", "clean_interface": {"method": "r²SCAN", "surface_cells_of_wire_and_partner": [13, 12], "angle_between_their_shortest_lattice_vectors_deg": 16.1, "wire_strain_percent": 0, "partner_principal_strains_percent": [-2.7, -2.7], "wire_thickness_A": 14.7, "partner_thickness_A": 8.7, "wire_atoms_in_a_full_layer": 13, "wire_atoms_added_at_the_interface": 0, "wires_outer_layers": [{"atoms": 13, "spacing_from_the_partners_first_layer_A": 2.29}], "pairs_across_the_interface": {"Cu-Ru": {"shortest_A": 2.47, "within_3.34_A": {"pairs_per_nm2": 58.4, "mean_A": 2.85}}}, "work_of_separation_J_m2": 3.27, "work_of_parting_one_layer_within_the_wire_J_m2": 3.22, "found_by": "learned potentials' searches over translations and the number of the wire's atoms, with the lowest forms relaxed in r²SCAN. The orientation and termination were chosen, and the interface was kept sharp."}, "in_the_perfect_crystal": [{"form": "in place of Cu", "r²SCAN": {"site_without_the_guest": {"neighbours": "12 Cu at a mean 2.53 Å", "Voronoi_volume_A3": 11.4}, "guest_to_neighbours_A": {"Cu": [2.63, 2.63, 2.63, 2.63, 2.63, 2.63, 2.63, 2.63, 2.63, 2.63, 2.63, 2.63]}, "guest_Voronoi_volume_A3": 12.9, "largest_move_of_the_host_A": 0.11, "guest_Bader_charge_e": 1.51}}], "at_the_interface": [{"form": "in place of Cu, 1.2 Å from the plane (the roomiest site)", "such_places_per_nm2": 4.17, "r²SCAN": {"site_without_the_guest": {"neighbours": "9 Cu at a mean 2.52 Å and 1 Ru at a mean 2.47 Å", "Voronoi_volume_A3": 12.2}, "guest_off_that_site_A": 0.37, "guest_to_neighbours_A": {"Ru": [2.4], "Cu": [2.65, 2.65, 2.66, 2.66, 2.66, 2.67, 2.72, 2.72, 2.73]}, "guest_Voronoi_volume_A3": 14.2, "largest_move_of_the_host_A": 0.38, "guest_Bader_charge_e": 1.53, "segregation_energy_eV": -1.18}}, {"form": "in place of Cu, 1.1 Å from the plane", "such_places_per_nm2": 4.17, "r²SCAN": {"site_without_the_guest": {"neighbours": "9 Cu at a mean 2.53 Å and 3 Ru at a mean 2.80 Å", "Voronoi_volume_A3": 12.2}, "guest_off_that_site_A": 0.51, "guest_to_neighbours_A": {"Ru": [2.42], "Cu": [2.62, 2.64, 2.65, 2.66, 2.68, 2.68, 2.7, 2.72, 2.72]}, "guest_Voronoi_volume_A3": 14.0, "largest_move_of_the_host_A": 0.66, "guest_Bader_charge_e": 1.52, "segregation_energy_eV": -0.93}}, {"form": "in place of Cu, 1.1 Å from the plane", "such_places_per_nm2": 4.17, "r²SCAN": {"site_without_the_guest": {"neighbours": "9 Cu at a mean 2.54 Å and 3 Ru at a mean 2.73 Å", "Voronoi_volume_A3": 12.2}, "guest_to_neighbours_A": {"Cu": [2.55, 2.63, 2.65, 2.67, 2.68, 2.7, 2.7, 2.74, 2.74], "Ru": [2.56, 2.74, 2.81]}, "guest_Voronoi_volume_A3": 13.6, "largest_move_of_the_host_A": 0.2, "guest_Bader_charge_e": 1.51, "segregation_energy_eV": -0.9}}, {"form": "in place of Cu, 1.1 Å from the plane", "such_places_per_nm2": 4.17, "r²SCAN": {"site_without_the_guest": {"neighbours": "9 Cu at a mean 2.54 Å and 3 Ru at a mean 2.81 Å", "Voronoi_volume_A3": 12.2}, "guest_to_neighbours_A": {"Ru": [2.52, 2.72, 3.12], "Cu": [2.56, 2.59, 2.61, 2.67, 2.68, 2.69, 2.71, 2.72, 2.73]}, "guest_Voronoi_volume_A3": 13.5, "largest_move_of_the_host_A": 0.31, "guest_Bader_charge_e": 1.51, "segregation_energy_eV": -0.81}}, {"form": "in place of Cu, 1.1 Å from the plane", "such_places_per_nm2": 1.39, "r²SCAN": {"site_without_the_guest": {"neighbours": "9 Cu at a mean 2.54 Å and 3 Ru at a mean 2.68 Å", "Voronoi_volume_A3": 12.0}, "guest_to_neighbours_A": {"Cu": [2.6, 2.61, 2.61, 2.68, 2.68, 2.68, 2.69, 2.69, 2.7], "Ru": [2.67, 2.69, 2.69]}, "guest_Voronoi_volume_A3": 13.4, "largest_move_of_the_host_A": 0.17, "guest_Bader_charge_e": 1.5, "segregation_energy_eV": -0.68}}, {"form": "in place of Cu, 3.2 Å from the plane", "such_places_per_nm2": 4.17, "r²SCAN": {"site_without_the_guest": {"neighbours": "12 Cu at a mean 2.54 Å", "Voronoi_volume_A3": 11.5}, "guest_to_neighbours_A": {"Cu": [2.59, 2.62, 2.62, 2.62, 2.63, 2.63, 2.64, 2.65, 2.66, 2.66, 2.67, 2.67]}, "guest_Voronoi_volume_A3": 13.0, "largest_move_of_the_host_A": 0.17, "guest_Bader_charge_e": 1.51, "segregation_energy_eV": -0.24}}, {"form": "in place of Cu, 3.3 Å from the plane (the tightest site)", "such_places_per_nm2": 1.39, "r²SCAN": {"site_without_the_guest": {"neighbours": "12 Cu at a mean 2.52 Å", "Voronoi_volume_A3": 11.3}, "guest_to_neighbours_A": {"Cu": [2.62, 2.62, 2.62, 2.62, 2.62, 2.62, 2.63, 2.63, 2.63, 2.64, 2.64, 2.64]}, "guest_Voronoi_volume_A3": 12.8, "largest_move_of_the_host_A": 0.16, "guest_Bader_charge_e": 1.5, "segregation_energy_eV": -0.05}}], "lowest_form": {"segregation_energy_eV": {"r²SCAN": -1.18, "PBEsol": -1.09, "RPBE": -1.08}, "agreement": "The methods agree on the sign. In r²SCAN, PBEsol and RPBE the interface binds the guest. They span 0.10 eV, or 8% of the largest."}, "cohesion": {"method": "The cell is parted between its two materials by 13 Å of vacuum, with a dipole correction, and relaxed. The change in the work of separation is the guest's energy on the faces less that in its lowest form at the interface (Rice and Wang's measure), so a positive one strengthens it and a negative one embrittles it. This is ideal brittle parting, with no plasticity, and it matters only as far as the guest gathers there. r²SCAN relaxed 5 of the potential's forms on the faces. The two materials stay joined at the cell's second interface.", "lab_check": "This sort missed its lab check, of the sign of a guest's effect on adhesion. With the guest in the lowest form that counted on either face, r²SCAN (in some cases r²SCAN+rVV10) had the right sign in 12 of 13 cases where it lowers a measured adhesion, and in 6 of 11 where it raises one (3 of 11 before we found values on oxides' faces unsound, and stopped counting them). With the guest kept on the wire's face those were 9 of 13 and 9 of 11. Most of the measurements are loose, and a bare face can be far more reactive than a real one.", "doubts": ["Some of these results are doubtful; see the notes after them."], "with_the_guest_on_the_face_of_the_wire": {"form": "in place of Cu, 0.4 Å beyond the outermost plane of the face of Cu", "r²SCAN": {"site_without_the_guest": {"neighbours": "9 Cu at a mean 2.52 Å"}, "guest_off_that_site_A": 0.43, "guest_to_neighbours_A": {"Cu": [2.64, 2.64, 2.64, 2.64, 2.64, 2.64, 2.83, 2.84, 2.84]}, "largest_move_of_the_host_A": 0.11, "guest_Bader_charge_e": 1.45, "change_in_work_function_eV": -0.4, "segregation_energy_eV": -0.37}, "change_in_work_of_separation_eV_per_guest": {"r²SCAN": 0.8, "PBEsol": 0.78, "RPBE": 1.08}, "at_this_coverage": {"r²SCAN": {"J_m2": 0.18, "percent_of_the_clean_work": 5.4}}, "agreement": "The methods agree on the sign. In r²SCAN, PBEsol and RPBE it raises the work of this parting, which isn't the easiest. They span 0.30 eV, or 28% of the largest."}, "with_the_guest_on_the_face_of_the_other_material": {"form": "added, 2.0 Å beyond the outermost plane of the face of Ru", "r²SCAN": {"guest_to_neighbours_A": {"Ru": [2.48, 2.49, 2.49]}, "largest_move_of_the_host_A": 0.1, "guest_Bader_charge_e": 1.2, "change_in_work_function_eV": -1.53, "segregation_energy_eV": -1.27}, "change_in_work_of_separation_eV_per_guest": {"r²SCAN": -0.09, "PBEsol": 0.02, "RPBE": 0.13}, "at_this_coverage": {"r²SCAN": {"J_m2": -0.02, "percent_of_the_clean_work": -0.6}}, "agreement": "The methods disagree on the sign. In r²SCAN it lowers the work of separation of the interface. In RPBE it raises the work of separation of the interface. In PBEsol the value is within 0.05 eV of zero. They span 0.22 eV, or 169% of the largest."}, "notes_on_the_results": {"doubts": ["The clean Cu parts more easily within itself, so this isn't where the joint would break, and its own atoms may also gain by staying on the other face."]}}, "structure": {"about": "The lowest form at the interface, relaxed in r²SCAN, in Å, from the guest outwards. The interface is normal to z.", "cell": [[8.849, 2.189, 0.0], [-6.32, 6.568, 0.0], [0.0, 0.0, 23.36]], "atoms": "Zr 0.00 0.00 0.00; Ru -0.12 0.19 2.39; Cu -1.24 -2.34 -0.13; Cu 1.43 -2.23 -0.16; Cu 2.64 0.18 -0.19; Cu -1.45 2.22 -0.19; Cu -2.66 -0.09 -0.16; Cu 1.19 2.38 -0.22; Cu 0.02 -1.52 -2.25; Cu -1.30 0.73 -2.27; Cu 1.30 0.76 -2.28; Ru 0.47 -2.38 2.16; Ru 2.38 -0.61 2.16; Ru -2.03 -1.60 2.16; Ru 1.81 1.96 2.16; Ru -2.62 0.93 2.15; Ru -0.69 2.73 2.16; Cu -2.48 -1.49 -2.19; Cu 2.53 -1.42 -2.20; Cu -0.05 2.90 -2.23; Cu 3.79 -2.08 -0.09; Cu -3.81 2.15 -0.08; Cu -3.79 0.74 -2.20; Cu 1.26 -3.67 -2.19; Cu 2.54 2.91 -2.22; Cu -1.27 -3.72 -2.19; Cu -2.58 2.96 -2.21; Cu 3.86 0.76 -2.21; Cu -1.24 -0.77 -4.28; Cu 0.01 1.42 -4.30; Cu 1.28 -0.77 -4.29; Ru 0.95 -0.94 4.35; Ru -1.63 -0.19 4.36; Ru 0.31 1.67 4.35; Ru 3.03 -3.13 2.16; Ru -1.36 -4.20 2.17; Cu 5.10 0.01 -0.07; Ru -4.54 -0.94 2.16; Cu -5.14 0.11 -0.10; Ru -0.98 -2.74 4.30; Cu -2.53 1.45 -4.30; Ru 2.83 0.90 4.28; Cu 2.57 1.43 -4.30; Cu 0.01 -2.99 -4.28; Ru -2.22 2.38 4.29; Ru 4.94 -1.30 2.19; Cu 5.06 -1.46 -2.18; Cu 1.27 3.59 -4.26; Cu -3.75 -0.76 -4.26; Ru 1.56 -3.47 4.29; Cu -1.26 3.62 -4.27; Cu -2.51 -2.97 -4.25; Cu 2.53 -2.94 -4.27; Cu 3.81 -0.76 -4.26; Ru 3.46 -1.65 4.30; Ru -5.16 1.62 2.17; Ru -3.50 -2.01 4.31; Ru -4.12 0.54 4.28; Cu 0.03 -0.07 -6.34; Ru -0.12 0.19 6.45; Cu 6.21 -2.21 -0.07; Cu -6.30 2.25 -0.09; Cu -5.03 1.42 -4.27; Cu -1.24 2.13 -6.34; Cu -2.49 -0.06 -6.33; Cu 1.30 2.12 -6.33; Cu -1.24 -2.26 -6.32; Cu 2.56 -0.07 -6.33; Cu 1.28 -2.26 -6.33; Ru 2.41 -0.53 6.45; Ru 0.50 -2.38 6.47; Ru 1.78 2.01 6.44; Ru -2.02 -1.64 6.48; Ru -2.66 0.93 6.47; Ru -0.77 2.75 6.47; Cu -3.77 2.13 -6.34; Cu 3.81 -2.25 -6.32; Ru 5.99 -2.37 4.30; Ru 3.03 -3.09 6.46; Ru -1.40 -4.20 6.47; Ru -4.55 -0.90 6.45; Ru -6.66 1.28 4.28; Cu -5.01 -0.07 -6.33; Cu 5.09 -0.07 -6.31; Ru 4.92 -1.26 6.47; Ru -5.19 1.64 6.45; Cu -1.22 0.65 -8.39; Cu 1.31 0.63 -8.39; Cu 0.03 -1.55 -8.38; Ru 0.94 -0.91 8.56; Ru -1.58 -0.18 8.57; Ru 0.26 1.64 8.56; Cu 0.05 2.83 -8.38; Cu -2.48 -1.55 -8.36; Cu 2.55 -1.57 -8.39; Ru -0.95 -2.76 8.56; Ru 2.81 0.96 8.56; Cu -6.29 2.11 -6.33; Ru -2.27 2.40 8.58; Cu -2.49 2.83 -8.40; Cu 2.59 2.80 -8.39; Cu -3.74 0.64 -8.40; Cu 6.35 -2.26 -6.31; Cu 3.84 0.62 -8.38; Cu -1.21 -3.75 -8.36; Ru 3.44 -1.59 8.57; Ru 1.55 -3.48 8.58; Ru -3.48 -1.95 8.56; Ru -4.12 0.58 8.58; Cu 5.09 -1.56 -8.36; Cu -5.02 2.81 -8.40; Cu -1.23 -0.81 -10.42; Cu 0.08 1.35 -10.46; Cu 1.29 -0.85 -10.46; Ru 5.92 -2.36 8.56; Cu 0.02 -0.12 10.82; Cu -2.47 1.35 -10.48; Cu 2.59 1.30 -10.46; Cu 0.05 -3.03 -10.43; Ru -6.69 1.27 8.57; Cu -1.18 3.52 -10.43; Cu 1.38 3.51 -10.41; Cu -1.12 2.01 10.84; Cu -2.47 -3.05 -10.37; Cu 1.41 2.05 10.82; Cu -3.75 -0.88 -10.43; Cu 2.59 -0.24 10.82; Cu 3.81 -0.90 -10.41; Cu 1.32 -2.29 10.84; Cu -2.59 -0.17 10.86; Cu 2.57 -3.06 -10.47; Cu -1.27 -2.24 10.96; Cu -3.72 2.02 10.80; Cu -4.98 1.31 -10.47; Cu 3.94 -2.47 10.86; Cu -5.03 -0.22 10.84; Cu 5.07 -0.29 10.96; Cu -6.18 2.14 10.86; Cu 6.53 -2.34 10.96"}, "run_times": ["relaxations with the learned potential PET-MAD, which propose the guest's sites, 3 runs (108 to 139 atoms): 88 to 415 s each on 16 vCPUs (AMD EPYC, Intel Xeon).", "r²SCAN relaxation, 15 runs (108 to 139 atoms): 95 to 769 s each on 8 vCPUs (AMD EPYC, Intel Xeon).", "r²SCAN single point, with a search for lower electronic states, in the DFT code, 9 runs (108 to 139 atoms): 354 to 1,341 s each on 16 vCPUs (AMD EPYC, Intel Xeon).", "PBEsol stresses of the perfect crystal, for its lattice, in the DFT code (1 atoms): 4 s on 16 vCPUs (AMD EPYC).", "PBEsol single point, with a search for lower electronic states, in the DFT code, 2 runs (108 atoms): 319 to 585 s each on 8 vCPUs (AMD EPYC).", "RPBE stresses of the perfect crystal, for its lattice, in the DFT code (1 atoms): 5 s on 16 vCPUs (AMD EPYC).", "RPBE single point, with a search for lower electronic states, in the DFT code, 2 runs (108 atoms): 466 to 680 s each on 8 vCPUs (AMD EPYC, Intel Xeon).", "r²SCAN single point, with a search for lower electronic states, in the DFT code, 3 runs (139 to 140 atoms): 60 to 89 s each on one H100.", "PBEsol single point, with a search for lower electronic states, in the DFT code, 4 runs (139 atoms): 23 to 41 s each on one H200.", "PBEsol single point, with a search for lower electronic states, in the DFT code, 2 runs (139 to 140 atoms): 26 to 48 s each on one H100.", "RPBE single point, with a search for lower electronic states, in the DFT code, 5 runs (139 atoms): 26 to 43 s each on one H200.", "r²SCAN relaxation, 4 runs (139 to 140 atoms): 13 to 18 s each on one H200.", "r²SCAN relaxation, 2 runs (139 to 140 atoms): 15 to 23 s each on one H100.", "r²SCAN single point, with a search for lower electronic states, in the DFT code, 2 runs (139 atoms): 77 to 89 s each on one H200.", "RPBE single point, with a search for lower electronic states, in the DFT code (140 atoms): 45 s on one H100."]}